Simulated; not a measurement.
{"formula": "La2NiSn3", "space_group": "Cm", "property": "optical response and colour of a metal", "method": {"name": "r²SCAN", "program": "dft", "known_error": "In our tests on 21 metals, its reflectance near 633 nm missed the measured one by 4 percentage points in the median, but by 19 to 28 in copper, TiN and AuAl₂, and in an earlier test by 38 in VN."}, "notes": ["The spectrum is that of independent particles, without local fields or spin–orbit coupling. The free electrons' damping isn't calculated, but taken as 0.1 eV. The transitions between bands are smeared by 0.1 eV, and their lifetimes, which would smooth peaks and dips, are left out.", "A reflectance is a flat surface's at normal incidence, and the colour is that of its mirror reflection in daylight. They and ε are means over polarisations. The film is free-standing and has that mean ε, and the sunlight is AM1.5G. The sphere is far smaller than the wavelength, and a value for a range is a mean over photon energy. The dip is the lowest clear local minimum from 390 to 750 nm, and its place is only rough.", "r²SCAN misplaces the f levels of La, so the transitions from or to them are unreliable.", "The lowest plasmon is taken as the first energy at which ε₁ rises through zero with an ε₂ under 2, or under 5 if that zero is sharp. The strongest peak of energy loss can lie far higher. Over 8 eV ε₁ often grazes zero, so the plasmon can be many eV wide, and another zero could have counted. Its energy hasn't been tested against measurement."], "structure": {"cell": {"a": 11.589, "b": 4.604, "c": 7.624, "beta": 130.22}, "sites": [["La", "2a", 0, 0, 0], ["La", "2a", 0.1235, 0, 0.6627], ["Ni", "2a", 0.3823, 0, 0.2239], ["Sn", "2a", 0.3732, 0, 0.5572], ["Sn", "2a", 0.6596, 0, 0.4064], ["Sn", "2a", 0.7612, 0, 0.0997]], "relaxed_in": "r²SCAN", "starting_structure": "a calculated one from the Alexandria database"}, "values": {"unscreened_plasma_energy_of_free_electrons_eV": 1.76, "least_unscreened_plasma_energy_over_polarisations_eV": 1.53, "polarisation_of_plasmon_and_onset": "in the direction in which the crystal conducts best", "lowest_plasmon_eV": 13.0, "interband_onset_eV": null, "reflectance_percent": {"450 nm": 48, "550 nm": 52, "633 nm": 55, "650 nm": 55}, "permittivity_at_633_nm": {"ε1": -0.37, "ε2": 21}, "dip_in_reflectance": {"wavelength_nm": 450, "reflectance_percent": 48}, "interband_ε2": {"0.5 eV": 80, "0.75 eV": 47, "1 eV": 38, "1.25 eV": 30, "1.5 eV": 27, "2 eV": 20, "3 eV": 15, "5 eV": 7.6}, "plasmonic_quality_−ε1/ε2_at_633_nm": 0.02, "colour_CIELAB": {"L*": 77, "a*": 2, "b*": 3, "C*": 4}, "sunlight_absorbed_by_an_opaque_piece_percent": 44, "daylight_through_a_10_nm_film_percent": 25, "width_of_hyperbolic_range_eV": 0.0, "absorption_of_a_small_sphere_in_water_um2_per_um3": {"400 to 700 nm": 15, "700 to 1350 nm": 5.0}, "mean_interband_ε2_from_800_to_2500_nm": 41}, "ground_state": {"method": "r²SCAN", "program": "dft", "energy_above_hull_meV_per_atom": 107, "magnetic_order": "none"}, "notes_on_the_results": {"notes": ["The free electrons' plasma energy is 1.76 eV (2.0 at 3° from a, 1.7 nearly perpendicular to the ab plane and 1.5 along b). The plasmon is given for light polarised in the direction in which the crystal conducts best. That polarisation's ε₁ first rises through zero at 0.13 eV, but with an ε₂ of 210 that is too damped to count as a plasmon. The lowest zero that is sharp, or has little loss, is the plasmon at 13.00 eV.", "For light polarised in the direction in which the crystal conducts best, the ε₂ of the transitions between bands is already over 1 at 0.3 eV, the lowest energy that is looked at, so no onset is given. A clear window, in which it stays under 1 just above the plasmon, is looked for only where the plasmon lies under 5 eV.", "At 633 nm, by axis, ε is −3.5 + 22i at 22° from a, −0.23 + 20i along b and 2.6 + 20i at 19° from c. Depending on the polarisation, the reflectance runs from 52 to 58%, a contrast of 5 points by the unrounded values.", "The absorption of a small sphere of it in water has no strong, clear peak between 0.5 and 5 eV, but rises to 71 μm² per μm³ by 5 eV. The sphere's plasmon needs ε₁ near −3.5 and a small ε₂.", "From 1.33 eV to 3.55 eV, ε₁ is negative for one polarisation and positive for another, and that is the widest of several such stretches. But to count as hyperbolic it has to be larger in size than ε₂ in both, and no such range is 0.05 eV wide. Within that stretch it comes nearest at 2.40 eV, where ε is −3.2 + 16i at 7° from a and 2.8 + 14i nearly perpendicular to the ab plane."]}, "run_times": {"this_property": ["r²SCAN single point with independent-particle optics (6 atoms, 400 k-points, 200-point k-mesh for the optics, 115 bands, k·p interpolation between the k-points): 3.8 min on 4 vCPUs (Intel Xeon)."]}}